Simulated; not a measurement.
{"formula": "Ca2NiRuO6", "space_group": "C2/m", "property": "electric field gradients and quadrupole couplings", "method": {"name": "r²SCAN+U (U = 2.4 eV on Ni)", "program": "our DFT code", "known_error": "In our tests on 74 crystals, none a known magnet or with a U, 83 quadrupole couplings lay typically 10% from the measured ones, but small ones can be far off, and in four salts with nearly degenerate d orbitals Fe's Mössbauer splittings were mostly 1.6 to 3 times too large."}, "notes": ["The gradients are for atoms at rest. Vzz is the tensor's principal value of largest size. A coupling is the size of eQVzz/h, for the isotope's tabulated quadrupole moment Q (Stone, IAEA, INDC(NDS)-0833, 2021). A site's number counts its element's sites in the structure's order.", "The gradient at Ni is less sure than the known error says. In our repeats of gradients over 0.3 × 10²¹ V/m² that passed our other checks, our DFT code's and VASP's sizes differed by over a quarter at 17 of 48 sites of Ni and 12 of 44 of Ir, against 4% of all others.", "The gradients are those of the magnetic state, whose order, uneven filling of the orbitals or slight distortion can give a site a gradient or an asymmetry that the structure's symmetry forbids. Where it makes a site's atoms differ, the largest is given. An NQR line leaves out the hyperfine field of that order, which would split it.", "The remaining notes are on the crystal's structure and ground state.", "r²SCAN+U can choose the wrong magnetic order, or give one to a crystal that really has none."], "caution": "Some of these results are doubtful; see the notes after them.", "structure": {"cell": {"a": 9.35, "b": 5.411, "c": 5.467, "beta": 125.38}, "sites": [["Ca", "4i", 0.2502, 0, 0.7348], ["Ni", "2a", 0, 0, 0], ["Ru", "2d", 0, 0.5, 0.5], ["O", "4i", 0.2599, 0, 0.1654], ["O", "8j", 0.0533, 0.2541, 0.3112]], "relaxed_in": "r²SCAN+U (U = 2.4 eV on Ni)", "starting_structure": "a calculated one from the Alexandria database"}, "values": {"sites": {"Ca": {"Vzz_1e21_V_per_m2": -2.47, "asymmetry": 0.47, "isotope": "43Ca", "quadrupole_coupling_size_MHz": 2.43, "highest_NQR_line_MHz": 0.51}, "Ni": {"Vzz_1e21_V_per_m2": 0.37, "asymmetry": 0.72, "isotope": "61Ni", "quadrupole_coupling_size_MHz": 1.46, "highest_NQR_line_MHz": 0.792}, "Ru": {"Vzz_1e21_V_per_m2": 3.52, "asymmetry": 0.13, "isotope": "101Ru", "quadrupole_coupling_size_MHz": 39.1, "highest_NQR_line_MHz": 11.7}, "O1": {"Vzz_1e21_V_per_m2": 6.05, "asymmetry": 0.28, "Vzz_axis": "towards a neighbouring Ru", "isotope": "17O", "quadrupole_coupling_size_MHz": 3.74, "highest_NQR_line_MHz": 1.11}, "O2": {"Vzz_1e21_V_per_m2": 7.01, "asymmetry": 0.36, "Vzz_axis": "towards a neighbouring Ru", "isotope": "17O", "quadrupole_coupling_size_MHz": 4.34, "highest_NQR_line_MHz": 1.27}}}, "ground_state": {"method": "r²SCAN+U", "program": "our DFT code", "energy_above_hull_meV_per_atom": 21, "magnetic_order": "ferromagnetic", "kind_of_order_is_decided_in_this_method": false}, "notes_on_the_results": {"notes": ["By Löwdin's projections, O1's p orbital along the axis of Vzz holds 1.57 electrons, and the two across it 1.69 each on average; O2's p orbital along the axis of Vzz holds 1.56 electrons, and the two across it 1.71 each on average. These counts move charge from anions to cations, so they compare only between sites with like neighbours, and to about 0.03 electron. In our tests an imbalance of under 0.2 electron followed the gradient poorly.", "At Ca, Ni and Ru, a coarser mesh of k-points may change the gradient by up to a quarter, or by 0.04 × 10²¹ V/m² where it is small.", "The remaining notes are on the crystal's structure and ground state.", "The magnetic order is undecided, since the lowest states are too close to rank with confidence.", "The electrons with a U may settle in several states, and this is the lowest that a search found in this cell.", "The crystal comes out as a metal with its U, which suits insulators: a U favours moments, and an order of charges or orbitals that would open a gap can be missed.", "The ground state leaves out spin–orbit coupling, which is strong on Ru, and can change or remove the moments, and with them the order and any gap."]}, "run_times": {"this_property": ["Our DFT code, r²SCAN+U single point with electric field gradients, 2 runs (10 atoms, spin-polarised): 70 s (12×12×12 k-mesh) and 2.9 min (15×15×15 k-mesh) on 16 vCPUs (AMD EPYC).", "Our DFT code, r²SCAN+U single point (10 atoms, 810 k-points, spin-polarised): 42 s on 16 vCPUs (AMD EPYC).", "Together these used 76 vCPU-minutes."]}}